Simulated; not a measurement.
{"formula": "CoPd2", "space_group": "Pnma", "property": "orbital make-up of the electronic states", "method": {"name": "r²SCAN, with Löwdin's projections of the states", "program": "our DFT code", "known_error": "In our tests on 61 crystals, our DFT code and VASP agreed within 0.05 eV on a centre and 1 point on a share nine times in ten, but another choice of orbitals often changes a share by 10 to 60% of itself, and typically moves a centre by 0.1 eV, or by 0.3 for an early metal's d and 0.7 for a metal's p."}, "notes": ["Our DFT code projects the states on free atoms' orbitals, made orthogonal by Löwdin's method, and our own script averages over energy, so counts and shares are approximate.", "A shell's centre is the mean energy of the middle 80% of its filled states, over all its element's atoms, and its marks are the means around their 10% and 90% points. Its count includes its share of the bonds, so a formally empty shell has one too.", "Energies are from the Fermi level, and states are counted down to −12 eV. A shell may have gaps between its marks, so its centre is a mean and needn't be a level. Weight in a distant band can pull a mark far out, and the centre too.", "Densities of states are of both spins, and are converged to about 5%, except beside narrow peaks and in dips. Those at the Fermi level are averaged over about 0.1 eV, so beside a steep edge they take in its tail.", "The rest of the states lies in shells that aren't named, such as most elements' outer s, or in no orbital, as between the atoms. Most metals' empty p shells aren't projected on, so their neighbours' counts and shares take in part of that weight.", "The remaining notes are on the crystal's structure and ground state.", "r²SCAN puts the magnetic metals Cr, Fe and Co too low in energy beside many of their compounds, so one that has been made can seem unstable, most of all where that element is among its competing phases.", "r²SCAN can give a metal moments that are too large, or that the real one lacks, and can choose the wrong order."], "caution": "The crystal's structure or ground state is in some doubt; see the notes after the results.", "values": {"filled_shells": {"Co 3d": {"electrons_per_atom": 7.5, "centre_eV": -2.81, "lower_mark_eV": -4.9, "upper_mark_eV": -0.7}, "Pd 4d": {"electrons_per_atom": 9.3, "centre_eV": -3.01, "lower_mark_eV": -5.1, "upper_mark_eV": -1.0}}, "states_at_the_fermi_level_per_eV_per_atom": 0.6, "mean_states_per_eV_per_atom_in_ranges_from_the_fermi_level": {"−1.5 to 0 eV": 1.34, "−0.3 to 0 eV": 0.68, "0 to 0.3 eV": 0.75, "0 to 1.5 eV": 0.76}, "shares_at_the_fermi_level_percent": {"Co 3d": 41, "Pd 4d": 41, "the rest": 19}, "states_at_the_fermi_level_per_eV_per_atom_of_its_element": {"Co 3d": 0.73, "Pd 4d": 0.37}}, "structure": {"cell": {"a": 5.457, "b": 3.774, "c": 8.128}, "sites": [["Co", "4c", 0.1279, 0.25, 0.0843], ["Pd", "4c", 0.1039, 0.25, 0.7591], ["Pd", "4c", 0.1396, 0.25, 0.4218]], "relaxed_in": "r²SCAN", "starting_structure": "a calculated one from the Alexandria database"}, "ground_state": {"method": "r²SCAN", "program": "our DFT code", "energy_above_hull_meV_per_atom": 33, "magnetic_order": "ferromagnetic"}, "notes_on_the_results": {"notes": ["Within 1.5 eV of the Fermi level the density of states, per eV and atom and averaged over about 0.1 eV, is highest (1.92) at −1.35 eV. Within 1.5 eV of the Fermi level it is lowest (0.48) at the upper end of that range.", "The remaining notes are on the crystal's structure and ground state.", "The crystal lies 33 meV per atom above another structure of this formula, one from Alexandria in space group I4/mmm."]}, "run_times": {"this_property": ["Our DFT code, r²SCAN single point with density of states (12 atoms, 350 k-points, 1,632-point k-mesh for the density of states, spin-polarised): 4.8 min on 16 vCPUs (AMD EPYC)."]}}